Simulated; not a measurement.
{"formula": "YFe2", "space_group": "Fd-3m", "property": "surface energy and work function", "of": {"face": "(1 1 1)", "termination": "half a plane of Fe, with Y at 0.53 Å beneath it as cut"}, "method": {"name": "r²SCAN on a slab", "program": "dft", "known_error": "In our r²SCAN tests on four faces of Fe and Ni, work functions were 0.25 to 1.0 eV too low, and Fe's mean surface energy matched measurement; other magnets' are untested."}, "notes": ["The slab was started in the crystal's magnetic order, and no other was tried at the face.", "The surface stress is rough: in our test on one face of a metal, it went from 0.8 to 1.9 N/m with the mesh and the thickness.", "The moments are sizes, for each element's outermost atoms, however deep those lie. Each is within a sphere whose radius is about 0.4 of its atom's shortest bond, so a change in that bond at the face changes the value by that alone.", "The cut leaves half of one plane on each side, and a face that ends in a whole plane can have very different values.", "The cut breaks 38.4 Y–Fe (3.05 Å), 12.8 Fe–Fe (2.60 Å) and 12.8 Y–Y (3.19 Å) bonds per nm², for the two new faces together.", "The slab is bare and stoichiometric. A learned potential (PET-OMat) chose its cut and starting positions, from which r²SCAN relaxed it. A reconstruction may have been missed, and no other thickness was tried.", "The remaining notes are on the crystal's structure and ground state.", "r²SCAN puts the magnetic metals Cr, Fe and Co too low in energy beside many of their compounds, so one that has been made can seem unstable, most of all where that element is among its competing phases.", "r²SCAN can give a metal moments that are too large, or that the real one lacks, and can choose the wrong order."], "values": {"surface_energy_J_per_m2": 1.48, "work_function_eV": 2.84, "tensile_surface_stress_averaged_over_directions_N_per_m": 2.4, "outer_atoms_move_out_from_slab_middle_A": {"Fe": -0.31}, "moment_within_spheres_of_topmost_atoms_μB": {"Fe": 2.71, "Y": 0.39}, "their_moment_within_spheres_in_the_crystal_μB": {"Fe": 2.58, "Y": 0.56}}, "structure": {"origin_choice": 2, "cell": {"a": 7.36}, "sites": [["Y", "8a", 0.125, 0.125, 0.125], ["Fe", "16d", 0.5, 0.5, 0.5]], "relaxed_in": "r²SCAN", "starting_structure": "a calculated one from the Materials Project", "slab": {"atoms": 36, "thickness_A": 12.7, "surface_cell": {"a": 5.2, "b": 9.01, "gamma": 90.0}}}, "ground_state": {"method": "r²SCAN", "program": "dft", "energy_above_hull_meV_per_atom": 56, "magnetic_order": "ferrimagnetic"}, "notes_on_the_results": {"notes": ["Another cut of this face gives 1.52 J/m², as the mean of its two sides."]}, "run_times": {"this_property": ["The learned potential PET-OMat, first guess at the structure, which DFT may not use (6 atoms): 11 s on 4 vCPUs (Intel Xeon).", "The learned potential PET-OMat, screening and relaxations of candidate slabs, 3 runs (at most 96 atoms): from 30 s (1 face) to 2.4 min (7 faces) on 16 vCPUs (AMD EPYC), summing to 3.5 min.", "r²SCAN relaxation in a fixed cell, 7 runs (spin-polarised, cell with vacuum): from 26 s (18 atoms, 49 k-points, 4 steps) to 3.3 min (48 atoms, 20 k-points, 6 steps) on 16 vCPUs (AMD EPYC), summing to 11 min.", "r²SCAN single point, 11 runs (spin-polarised): from 36 s (18 atoms, 121 k-points, cell with vacuum) to 3.2 min (48 atoms, 48 k-points, cell with vacuum) on 16 vCPUs (AMD EPYC), summing to 18 min.", "r²SCAN single point, 3 runs (6 atoms, spin-polarised): from 89 s (1,936 k-points) to 3.3 min (2,200 k-points) on 4 vCPUs (AMD EPYC), summing to 6.5 min.", "Together these used 9.2 vCPU-hours.", "These runs were for 7 cuts of its faces together."]}}